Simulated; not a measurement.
{"formula": "Y6Co2Ru", "space_group": "Immm", "property": "electric field gradients and quadrupole couplings", "method": {"name": "r²SCAN", "program": "dft", "known_error": "In our tests on 74 crystals, none a known magnet or with a U, 83 quadrupole couplings lay typically 10% from the measured ones, but small ones can be far off, and in four salts with nearly degenerate d orbitals Fe's Mössbauer splittings were mostly 1.6 to 3 times too large."}, "notes": ["The gradients are for atoms at rest. Vzz is the tensor's principal value of largest size. A coupling is the size of eQVzz/h, for the isotope's tabulated quadrupole moment Q (Stone, IAEA, INDC(NDS)-0833, 2021). A site's number counts its element's sites in the structure's order.", "The gradients are those of the magnetic state, whose order, uneven filling of the orbitals or slight distortion can give a site a gradient or an asymmetry that the structure's symmetry forbids. Where it makes a site's atoms differ, the largest is given. An NQR line leaves out the hyperfine field of that order, which would split it.", "The remaining notes are on the crystal's structure and ground state.", "r²SCAN puts the magnetic metals Cr, Fe and Co too low in energy beside many of their compounds, so one that has been made can seem unstable, most of all where that element is among its competing phases.", "r²SCAN can give a metal moments that are too large, or that the real one lacks, and can choose the wrong order."], "caution": "Some of these results are doubtful; see the notes after them.", "structure": {"cell": {"a": 9.473, "b": 9.44, "c": 9.54}, "sites": [["Y", "8l", 0, 0.3148, 0.2698], ["Y", "8m", 0.1838, 0, 0.1693], ["Y", "8n", 0.252, 0.3272, 0], ["Co", "4g", 0, 0.164, 0], ["Co", "4i", 0, 0, 0.3891], ["Ru", "2b", 0, 0.5, 0.5], ["Ru", "2d", 0.5, 0, 0.5]], "relaxed_in": "r²SCAN", "starting_structure": "a calculated one from the Alexandria database"}, "values": {"sites": {"Y1": {"Vzz_1e21_V_per_m2": 5.78, "asymmetry": 0.52}, "Y2": {"Vzz_1e21_V_per_m2": -3.49, "asymmetry": 0.45}, "Y3": {"Vzz_1e21_V_per_m2": -5.32, "asymmetry": 0.13}, "Co1": {"Vzz_1e21_V_per_m2": -2.89, "asymmetry": 0.31, "Vzz_axis": "along b (along its bonds to Co and Ru)", "isotope": "59Co", "quadrupole_coupling_size_MHz": 29.4, "highest_NQR_line_MHz": 6.24}, "Co2": {"Vzz_1e21_V_per_m2": 7.7, "asymmetry": 0.94, "Vzz_axis": "along c (towards a neighbouring Co)", "isotope": "59Co", "quadrupole_coupling_size_MHz": 78.2, "highest_NQR_line_MHz": 15.2}, "Ru1": {"Vzz_1e21_V_per_m2": -18.5, "asymmetry": 0.46, "isotope": "101Ru", "quadrupole_coupling_size_MHz": 206, "highest_NQR_line_MHz": 59.3}, "Ru2": {"Vzz_1e21_V_per_m2": 7.4, "asymmetry": 0.13, "isotope": "101Ru", "quadrupole_coupling_size_MHz": 82.3, "highest_NQR_line_MHz": 24.6}}}, "ground_state": {"method": "r²SCAN", "program": "dft", "energy_above_hull_meV_per_atom": 75, "magnetic_order": "ferrimagnetic"}, "notes_on_the_results": {"notes": ["By Löwdin's projections, Co1's d orbitals hold 7.99 electrons, and dxy + dx²−y² − (dxz + dyz)/2 − dz² is +0.09, with z along the axis of Vzz; Co2's d orbitals hold 7.93 electrons, and dxy + dx²−y² − (dxz + dyz)/2 − dz² is +0.19, with z along the axis of Vzz. These counts move charge from anions to cations, so they compare only between sites with like neighbours, and to about 0.03 electron. A positive imbalance makes Vzz more positive, but uneven p orbitals, which aren't counted, often outweigh it.", "At Y1, Y2, Y3, Ru1 and Ru2, a coarser mesh of k-points may change the gradient by up to a quarter, or by 0.04 × 10²¹ V/m² where it is small.", "Where the asymmetry is near 1, Vzz's sign and axis say little."]}, "run_times": {"this_property": ["r²SCAN single point with electric field gradients, 2 runs (18 atoms, spin-polarised): 71 s (6×6×6 k-mesh) and 4.7 min (500 k-points) on 16 vCPUs (Intel Xeon).", "r²SCAN single point (18 atoms, 6×6×6 k-mesh, spin-polarised): 2.1 min on 16 vCPUs (Intel Xeon).", "Together these used 2.1 vCPU-hours."]}}